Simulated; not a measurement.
{"formula": "LiAuIn2Se4", "space_group": "I-42m", "property": "spin–orbit splittings at the band edges", "method": {"name": "r²SCAN with spin–orbit coupling", "program": "dft", "known_error": "In our tests on 11 semiconductors with no atom heavier than tellurium, r²SCAN's split-off energies were typically 5% under the measured ones (in Carrier and Wei, arXiv:cond-mat/0403409), while its gaps are usually too narrow, and its spin splittings have had only one test against measurement (Sakano et al., arXiv:1205.3005)."}, "notes": ["The bands, and so the gap, were made self-consistent with spin–orbit coupling, with no atom moved.", "Coordinates of k are in the reciprocal axes of the conventional cell."], "caution": "Some of these results are doubtful; see the notes after them.", "values": {"r²SCAN_gap_without_the_coupling_eV": 0.66, "r²SCAN_gap_with_the_coupling_eV": 0.6, "valence_top_at": "near k = (0.02, 0, 0.02)", "conduction_bottom_at": "near k = (0.01, 0.01, 0)", "valence_spin_splitting_meV": 21, "valence_spin_splitting_coefficient_α_eV_Å": 0.67, "conduction_spin_splitting_meV": 9, "conduction_spin_splitting_coefficient_α_eV_Å": 0.59}, "structure": {"cell": {"a": 5.876, "c": 12.187}, "sites": [["Li", "2a", 0, 0, 0], ["Au", "2b", 0, 0, 0.5], ["In", "4d", 0, 0.5, 0.25], ["Se", "8i", 0.2422, 0.2422, 0.1214]], "relaxed_in": "r²SCAN+rVV10", "starting_structure": "a calculated one from the Alexandria database"}, "ground_state": {"method": "r²SCAN+rVV10", "program": "dft", "energy_above_hull_meV_per_atom": 63, "magnetic_order": "none"}, "notes_on_the_results": {"notes": ["r²SCAN's gap with the coupling, 0.60 eV, is well under HSE06's with spin–orbit coupling, 1.06, which can make the spin splittings many times too large.", "Without the coupling, the valence edge at Γ has three levels within 137 meV. With it, the second pair of levels there lies 29 meV lower than the first, and the third 156 meV lower. The closest fit to one threefold level has a split-off energy of 48 meV. That doesn't count as a value, since unrelated levels can fit so small an energy by chance.", "Without the coupling, the conduction edge isn't a threefold level that lies clear of the other bands, so it gets no split-off energy.", "Spins at the valence edge: the band's two branches lie 21 meV apart. The edge lies 0.025 Å⁻¹ from Γ, where time reversal makes them meet, and 6.2 meV higher than the band there. Near Γ they part by 2αk, with a linear coefficient α of 0.67 eV Å across [0 0 1] and next to nothing along it. The two branches carry next to no spin. What they have is about 2% of a full spin, and its share on one axis, 50%, doesn't count.", "Spins at the conduction edge: the band's two branches lie 9.2 meV apart. The edge lies 0.008 Å⁻¹ from Γ, where time reversal makes them meet, and 2.6 meV lower than the band there. Near Γ they part by 2αk, with a linear coefficient α of 0.59 eV Å across [0 0 1] and next to nothing along it. The spins turn the opposite way to k as k goes round the point, in Dresselhaus's pattern. Their component along any one axis makes up at most 50% of their squared length, with each direction of k weighted by its splitting squared. Rashba's pattern makes up 0% of the spins' squared length, with the same weights.", "The remaining notes are on the crystal's structure and ground state.", "At its size, the gap in r²SCAN+rVV10 is typically 20 to 40% too narrow, by our tests, and can be under half the real one."]}, "run_times": {"this_property": ["r²SCAN single point, 2 runs (8 atoms): 10 s (75 k-points) and 15 s (200 k-points) on 4 vCPUs (Intel Xeon).", "r²SCAN single point with band energies, 2 runs (8 atoms, 147 k-points): 14 s (bands at 3 k-points) and 27 s (bands at 70 k-points) on 4 vCPUs (Intel Xeon).", "r²SCAN+SOC single point with band energies (8 atoms, 75 k-points, with a search for the band edges over many further k-points): 37 s on 16 vCPUs (Intel Xeon).", "Together these used 14 vCPU-minutes."]}}